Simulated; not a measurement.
{"material": "amorphous SiO₂/largely crystalline HfO₂ with an oxide layer of 50% Dy and 50% Ta", "family": "dipole layers between amorphous silica and largely crystalline hafnia", "design": {"dopant": "Ta", "codopant": "Dy", "share": 50}, "added_cations_1e14_per_cm2": {"Dy": 3.63, "Ta": 3.63}, "method": "Learned potentials made this structure. NEP89 quenched the two films, and PET-MAD relaxed them, and then, with every mass set to 25 u, melted the middle of the stack at 5000 K, held it at 3200 K for 4.5 ps, cooled it to 1400 K in 9 ps and then to 100 K, and relaxed it. r²SCAN in our DFT code at 500 eV (PAW, Γ point, dipole correction) then relaxed it for up to 12 steps, towards 0.12 eV/Å. Atoms tagged 0 stayed where the potentials put them, and those tagged 2 moved as one body. The undoped stacks' and crystalline oxides' values were calculated beforehand in our DFT code, with the same PAW files. A threshold shift is the vacuum step of a blank, which is the same stack with a layer of HfO₂, less this stack's. The learned potential is poor for open 4f shells, so it melted Y in place of Dy, and only the DFT relaxation tells the two apart. There Dy is trivalent, with its 4f electrons held in the core, so their levels are left out of the gap.", "check_against_measurements": "This method missed its check: for six elements, differences between mean shifts were 0.32 V off, where 0.25 was allowed and predicting no change gives 0.44. That supports a large change's direction, and not its size. The other quantities are unchecked. Measured with Dy alone, in other stacks: about −0.25 V from a 1 nm cap, of which an unknown share reached the interface (Van Elshocht et al., Journal of Vacuum Science and Technology B 27, 209, 2009).", "limits": "There is no silicon channel, gate metal or fixed charge, and the layer was put at the interface by hand. The potentials have no explicit long-range electrostatics. PET-MAD's energies favour large dipoles more than r²SCAN's do, so it probably exaggerates differences between layers. The slab's free faces can set its gap. The melt's height is fixed by an assumed volume for each oxide, which the added thickness mostly repeats.", "note": "This is one small glass. Its step scatters from glass to glass by 0.6 to 1.2 V, depending on the layer, so only the mean of many is a prediction. A state's shares are as our DFT code divides it among the atoms, and another division would give other shares.", "caution": "Some of these results are doubtful; see the notes after them.", "zero_of_the_shifts": "The blank only adds HfO₂ to HfO₂, which should shift nothing, yet its vacuum step lies 0.26 ± 0.05 V from that of the stack with no layer, for an unknown cause. So the zero of these shifts is unsure by about that much, and those from the blank were mostly more negative than the measured ones. This layer's mean shift is negative from the blank and positive from the stack with no layer, so the calculation doesn't show which way it moves a threshold.", "threshold_shift_of_all_cells_V": {"mean": -0.116, "standard_error": 0.074, "cells": 128, "mean_from_the_stack_with_no_layer": 0.149}, "r2SCAN": {"vacuum_step_hafnia_less_silica_eV": -2.003, "slab_gap_eV": 3.824, "highest_filled_state_shares": {"O": 0.95, "Si": 0.03, "Hf": 0.01, "Dy": 0.01, "Ta": 0.0}, "lowest_empty_state_shares": {"O": 0.36, "Si": 0.0, "Hf": 0.2, "Dy": 0.01, "Ta": 0.42}, "threshold_shift_V": 0.858, "largest_force_left_eV_per_angstrom": 2.231, "dopants": {"Dy": {"effective_coordination_number": 5.21, "oxygen_bond_angstrom": 2.253, "share_of_its_oxygens_on_Si": 0.48, "share_of_its_oxygens_on_Hf": 0.43}, "Ta": {"effective_coordination_number": 4.79, "oxygen_bond_angstrom": 1.938, "share_of_its_oxygens_on_Si": 0.14, "share_of_its_oxygens_on_Hf": 0.71}}, "Si_O_Si_bridges": 42, "oxygens_on_one_Si": 12, "O_O_bonds": 0}, "structure_from_the_learned_potentials": {"cell_angstrom": [10.5, 10.5, 29.0], "elements": "O O O O O O O O O Si O O Si Si O Si Si Si O O O O O O O Si O O O O O Si O O O O O O O O O O Si Si Si O Si O O O Si O O O Si Si O O Si Si Si O Si O Si Si O O Si O Si Si O Hf O O Hf Hf Hf O O Hf Hf O O O O Hf O O O O Hf Hf Hf Hf Hf O O O O Hf Hf O O O Hf O Hf O O O Hf Hf O O Hf O O Hf O Hf O O O Hf Hf O O O O O O Hf O O O O O O O O O O O O O O O O O O O O O O Dy Dy Ta Ta Dy O Ta Ta Dy O O O", "tags": "011011101101010001010010001001110010000111001101111111010001000001001111211122121221111211221111112221122222122211212222221212211111221222121111111111111111111111111111", "positions_angstrom": [[2.528, 2.356, 7.57], [2.472, 7.613, 10.827], [9.37, 0.128, 10.476], [9.384, 2.866, 5.297], [3.199, 4.068, 10.786], [9.625, 4.198, 12.702], [2.786, 4.317, 13.445], [5.701, 1.542, 7.955], [3.927, 1.834, 9.762], [1.553, 8.141, 9.61], [9.777, 0.232, 5.567], [0.925, 5.392, 11.26], [1.121, 2.605, 8.344], [8.668, 0.521, 11.914], [4.651, 5.591, 5.027], [5.046, 5.304, 8.181], [5.757, 1.38, 6.342], [10.18, 9.64, 9.482], [10.267, 6.33, 7.382], [8.108, 2.051, 12.13], [6.161, 8.542, 7.685], [0.676, 4.146, 8.187], [4.989, 9.366, 12.831], [8.3, 8.687, 6.015], [2.06, 7.514, 8.168], [2.782, 2.344, 5.951], [1.338, 2.294, 9.9], [6.246, 7.569, 5.242], [6.214, 5.723, 7.15], [9.435, 1.351, 17.16], [10.401, 8.025, 9.853], [9.861, 5.164, 11.339], [2.756, 3.814, 5.263], [6.211, 10.37, 5.868], [6.375, 2.232, 10.461], [10.495, 1.789, 7.502], [9.468, 9.701, 8.021], [2.093, 6.323, 5.858], [4.251, 1.66, 5.729], [5.747, 8.907, 10.295], [1.353, 9.808, 9.463], [7.247, 6.866, 9.705], [6.706, 8.83, 6.188], [8.045, 3.649, 5.883], [6.209, 8.93, 11.893], [5.715, 3.118, 12.99], [3.29, 5.213, 5.846], [6.665, 7.371, 12.207], [9.816, 0.288, 13.034], [4.81, 6.664, 9.052], [2.769, 2.469, 10.682], [5.45, 3.994, 8.981], [4.164, 5.04, 18.128], [8.968, 6.453, 11.717], [1.117, 7.121, 6.897], [6.804, 3.044, 11.796], [1.428, 1.684, 5.302], [7.371, 4.934, 5.055], [9.78, 4.975, 8.149], [9.079, 4.307, 14.262], [6.162, 5.963, 5.544], [6.855, 2.518, 5.907], [9.676, 9.382, 6.45], [8.59, 4.231, 7.323], [10.389, 1.69, 5.871], [6.006, 7.79, 9.138], [3.717, 4.89, 7.376], [0.492, 8.458, 6.205], [7.438, 6.306, 11.24], [9.363, 4.884, 9.761], [5.333, 2.403, 9.259], [0.469, 0.132, 14.179], [3.566, 9.053, 23.973], [0.361, 2.838, 16.455], [1.722, 9.495, 18.653], [6.898, 4.687, 17.402], [1.817, 2.653, 23.543], [1.818, 7.902, 23.54], [1.865, 5.546, 14.964], [7.069, 6.612, 23.909], [10.406, 4.752, 20.265], [3.566, 5.238, 22.442], [5.317, 7.901, 23.541], [0.808, 1.628, 14.812], [7.686, 5.095, 14.38], [3.913, 0.156, 20.109], [1.809, 6.762, 13.455], [0.071, 10.488, 22.442], [10.252, 1.877, 19.819], [3.923, 0.734, 15.923], [0.065, 3.803, 23.966], [5.316, 9.368, 22.153], [0.459, 5.648, 18.448], [5.638, 1.396, 19.796], [5.407, 8.769, 19.872], [0.05, 0.364, 18.668], [7.709, 2.861, 16.994], [7.251, 4.909, 20.217], [0.068, 6.614, 23.909], [3.568, 1.363, 23.915], [1.818, 4.117, 22.151], [3.471, 6.895, 17.423], [3.17, 0.214, 18.048], [8.819, 9.372, 22.149], [1.819, 1.39, 21.961], [8.82, 6.643, 21.955], [8.817, 2.651, 23.536], [0.068, 9.055, 23.967], [9.027, 3.349, 19.977], [7.064, 3.802, 23.962], [5.314, 1.389, 21.955], [7.068, 1.362, 23.906], [8.956, 8.322, 19.981], [1.75, 8.19, 20.232], [5.317, 6.64, 21.957], [8.666, 6.674, 18.363], [5.315, 2.652, 23.536], [8.816, 4.12, 22.148], [8.823, 1.392, 21.953], [0.067, 5.237, 22.441], [1.82, 6.639, 21.957], [7.067, 10.485, 22.44], [9.39, 3.822, 17.938], [3.567, 3.804, 23.968], [2.224, 6.556, 19.044], [7.066, 5.237, 22.44], [3.567, 10.486, 22.446], [6.606, 8.939, 15.662], [1.521, 4.026, 17.882], [5.469, 7.265, 18.339], [1.448, 6.551, 16.708], [7.249, 2.391, 19.033], [1.82, 9.366, 22.149], [8.818, 7.904, 23.537], [7.066, 7.701, 20.18], [3.567, 6.612, 23.912], [0.068, 1.362, 23.912], [5.315, 4.118, 22.146], [3.784, 6.041, 15.623], [7.068, 9.053, 23.966], [0.044, 7.215, 19.839], [4.192, 2.148, 18.411], [3.701, 8.091, 20.426], [6.818, 10.385, 20.377], [0.02, 9.713, 20.445], [4.27, 6.36, 12.551], [4.936, 3.481, 15.871], [5.501, 10.299, 18.281], [7.019, 4.707, 11.479], [6.795, 1.043, 16.367], [8.834, 2.972, 15.275], [10.471, 4.688, 15.159], [9.026, 9.464, 18.325], [2.681, 1.776, 12.09], [1.562, 1.325, 17.571], [10.342, 9.662, 15.299], [3.003, 1.962, 14.11], [3.038, 8.532, 12.752], [2.724, 5.487, 11.943], [6.965, 6.015, 18.705], [8.541, 9.952, 16.241], [7.464, 9.948, 12.124], [3.647, 3.563, 17.198], [5.441, 10.162, 16.344], [5.51, 5.006, 14.08], [3.841, 8.937, 17.048], [2.309, 3.435, 15.731], [1.932, 10.152, 13.685]]}, "structure_after_r2SCAN": {"cell_angstrom": [10.5, 10.5, 29.0], "elements": "O O O O O O O O O Si O O Si Si O Si Si Si O O O O O O O Si O O O O O Si O O O O O O O O O O Si Si Si O Si O O O Si O O O Si Si O O Si Si Si O Si O Si Si O O Si O Si Si O Hf O O Hf Hf Hf O O Hf Hf O O O O Hf O O O O Hf Hf Hf Hf Hf O O O O Hf Hf O O O Hf O Hf O O O Hf Hf O O Hf O O Hf O Hf O O O Hf Hf O O O O O O Hf O O O O O O O O O O O O O O O O O O O O O O Dy Dy Ta Ta Dy O Ta Ta Dy O O O", "tags": "011011101101010001010010001001110010000111001101111111010001000001001111211122121221111211221111112221122222122211212222221212211111221222121111111111111111111111111111", "positions_angstrom": [[2.528, 2.356, 7.57], [2.691, 7.873, 10.669], [9.53, 0.238, 10.5], [9.384, 2.866, 5.297], [3.21, 4.122, 10.526], [9.951, 4.325, 12.423], [3.058, 4.506, 13.068], [5.701, 1.542, 7.955], [4.012, 1.838, 9.721], [1.635, 8.294, 9.534], [9.777, 0.232, 5.567], [1.093, 5.684, 10.817], [1.121, 2.605, 8.344], [8.757, 0.612, 11.892], [4.651, 5.591, 5.027], [5.046, 5.304, 8.181], [5.757, 1.38, 6.342], [10.256, 9.743, 9.439], [10.267, 6.33, 7.382], [8.237, 2.15, 12.092], [6.161, 8.542, 7.685], [0.676, 4.146, 8.187], [5.286, 9.435, 13.202], [8.3, 8.687, 6.015], [2.06, 7.514, 8.168], [2.782, 2.344, 5.951], [1.361, 2.274, 9.893], [6.246, 7.569, 5.242], [6.214, 5.723, 7.15], [9.501, 1.356, 16.473], [10.515, 8.172, 9.91], [10.07, 5.356, 11.14], [2.756, 3.814, 5.263], [6.211, 10.37, 5.868], [6.514, 2.28, 10.395], [10.495, 1.789, 7.502], [9.468, 9.701, 8.021], [2.093, 6.323, 5.858], [4.251, 1.66, 5.729], [5.635, 8.872, 10.447], [1.404, 9.932, 9.252], [7.262, 6.981, 9.751], [6.706, 8.83, 6.188], [8.045, 3.649, 5.883], [6.323, 8.964, 11.967], [5.782, 3.149, 12.864], [3.29, 5.213, 5.846], [6.868, 7.455, 12.301], [9.713, 0.235, 13.183], [4.823, 6.664, 9.068], [2.831, 2.504, 10.58], [5.502, 4.019, 8.985], [4.389, 5.06, 17.74], [9.118, 6.574, 11.628], [1.117, 7.121, 6.897], [6.924, 3.113, 11.714], [1.428, 1.684, 5.302], [7.371, 4.934, 5.055], [9.78, 4.975, 8.149], [9.289, 4.478, 13.93], [6.162, 5.963, 5.544], [6.855, 2.518, 5.907], [9.676, 9.382, 6.45], [8.59, 4.231, 7.323], [10.389, 1.69, 5.871], [5.982, 7.835, 9.175], [3.717, 4.89, 7.376], [0.492, 8.458, 6.205], [7.566, 6.388, 11.249], [9.332, 4.962, 9.715], [5.407, 2.428, 9.24], [0.715, 0.2, 13.953], [3.781, 8.973, 23.185], [0.534, 2.871, 15.945], [1.976, 9.39, 17.842], [7.048, 4.578, 16.653], [2.032, 2.572, 22.754], [2.032, 7.821, 22.752], [2.057, 5.621, 14.604], [7.283, 6.532, 23.121], [10.572, 4.686, 19.565], [3.781, 5.157, 21.654], [5.532, 7.82, 22.753], [1.084, 1.719, 14.319], [7.883, 5.23, 14.0], [4.162, -0.008, 19.415], [1.954, 6.822, 13.063], [0.285, 10.407, 21.654], [10.436, 1.756, 18.954], [4.078, 0.714, 15.316], [0.279, 3.723, 23.178], [5.53, 9.287, 21.365], [0.544, 5.624, 17.8], [5.832, 1.295, 19.03], [5.693, 8.74, 18.974], [0.273, 0.218, 17.765], [7.828, 2.704, 16.287], [7.429, 4.844, 19.472], [0.282, 6.533, 23.121], [3.783, 1.283, 23.127], [2.032, 4.036, 21.363], [3.658, 6.934, 17.071], [3.418, 0.17, 17.254], [9.034, 9.291, 21.361], [2.034, 1.31, 21.173], [9.035, 6.562, 21.166], [9.032, 2.57, 22.747], [0.283, 8.974, 23.178], [9.235, 3.205, 19.236], [7.279, 3.721, 23.174], [5.528, 1.308, 21.167], [7.283, 1.281, 23.118], [9.098, 8.356, 19.227], [1.913, 8.142, 19.466], [5.532, 6.559, 21.169], [8.864, 6.601, 17.602], [5.53, 2.571, 22.748], [9.031, 4.04, 21.359], [9.037, 1.311, 21.165], [0.281, 5.156, 21.652], [2.034, 6.558, 21.169], [7.282, 10.405, 21.652], [9.53, 3.793, 17.295], [3.782, 3.724, 23.18], [2.3, 6.38, 18.53], [7.281, 5.156, 21.652], [3.782, 10.406, 21.658], [6.982, 8.69, 15.225], [1.7, 4.019, 17.398], [5.803, 7.241, 17.488], [1.652, 6.699, 16.24], [7.419, 2.308, 18.323], [2.035, 9.285, 21.361], [9.033, 7.823, 22.749], [7.265, 7.615, 19.438], [3.782, 6.531, 23.124], [0.282, 1.282, 23.124], [5.529, 4.038, 21.358], [3.989, 6.11, 15.218], [7.282, 8.972, 23.178], [0.176, 7.233, 19.124], [4.309, 2.125, 17.889], [3.923, 7.967, 19.13], [7.078, 10.289, 19.582], [0.244, 9.694, 19.636], [4.47, 6.517, 12.2], [4.868, 3.481, 15.418], [5.652, 10.297, 17.445], [7.093, 4.797, 11.465], [6.93, 0.903, 15.466], [9.055, 3.033, 14.701], [10.611, 4.873, 14.9], [9.157, 9.408, 17.536], [2.936, 1.845, 12.006], [1.814, 1.363, 16.94], [10.86, 9.852, 15.282], [3.576, 2.316, 13.842], [3.243, 8.578, 12.639], [2.903, 5.664, 11.581], [7.174, 5.918, 17.934], [8.758, 9.953, 15.41], [7.51, 10.07, 12.0], [3.653, 3.623, 16.87], [5.617, 9.914, 15.356], [5.653, 5.193, 13.839], [4.101, 8.869, 16.191], [2.427, 3.582, 15.259], [1.818, 9.99, 13.152]]}, "notes_on_the_results": {"known_limit": "Where our DFT code holds a lanthanide's 4f shell in the core, it uses pslibrary's PAW files with an added f projector. That projector was set by agreement with VASP, so a repeat in VASP isn't wholly independent. "}, "run_times": ["melt and quench of 2 cells with the learned potential PET-MAD, 64 runs (168 atoms): 2,017 to 6,355 s each on 4 vCPUs (AMD EPYC, Intel Xeon).", "r²SCAN relaxation in our DFT code, 128 runs (168 atoms): 111 to 1,017 s each on 16 vCPUs (AMD EPYC, Intel Xeon).", "HSE06 single point in our DFT code, 4 runs (168 atoms): 610 to 1,222 s each on 16 vCPUs (AMD EPYC, Intel Xeon)."]}